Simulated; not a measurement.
{"formula": "CaBi2O4", "space_group": "C2/m", "property": "relaxed structure and formation energy", "method": {"name": "r²SCAN+rVV10", "program": "dft", "known_error": "On layered crystals in our tests, it missed measured formation enthalpies by 0.08 eV per atom and volumes by 1.9% on average. Its competing phases and elements may have used any of our builds. Put on one zero, their energies agreed within 0.13 meV per atom in nine of ten, but about one magnetic run in fifty ended in another state."}, "notes": ["The values with spin–orbit coupling rest on a further run, with no atom moved. All the others leave it out. In our tests on four compounds of Pb, formation energies lay 0.12 eV per atom below measured enthalpies on average without the coupling, and 0.03 below with it.", "The hull is built from a list of measured and predicted phases of these elements, in the same method. Most of those were relaxed by a learned potential and then loosely by DFT, which in a few left the potential's cell as it was.", "Without spin–orbit coupling, which lowers free atoms of Tl, Pb, Bi and Po, the cohesive energy is too high.", "A label such as O1 counts that element's sites, in the structure's order.", "The formation energy is relative to fcc Ca, rhombohedral Bi and O₂ molecules.", "Without spin–orbit coupling, a wide gap in r²SCAN+rVV10 of an oxide of Bi is typically within about 10% of the measured edge of absorption."], "values": {"formation_energy_eV_per_atom": -1.898, "energy_above_hull_meV_per_atom": 24, "cohesive_energy_eV_per_atom": 4.57, "band_gap_eV": 2.13, "gap_is_direct": false, "least_direct_gap_eV": 2.43, "density_g_per_cm3": 7.33, "volume_Å3_per_atom": 16.9, "magnetic_order": "none", "formation_energy_with_spin_orbit_eV_per_atom": -1.781, "band_gap_with_spin_orbit_eV": 2.08, "least_direct_gap_with_spin_orbit_eV": 2.38, "dimensions_of_bonding": 3, "is_polar": false, "nearest_neighbours_Å": {"Bi–O": 2.14, "Ca–O": 2.31}, "neighbours": {"Ca": "6 O (2 at 2.31 and 4 at 2.38 Å) [CaO₆ octahedron, angles 75 to 105°]", "Bi": "6 O (3 at 2.14 to 2.21 and 3 at 2.55 to 2.67 Å)", "O1": "3 Bi (2 at 2.21 and 1 at 2.55 Å) and 1 Ca at 2.31 Å", "O2": "3 Bi (1 at 2.14 and 2 at 2.67 Å) and 2 Ca at 2.38 Å"}, "shortest_distances_of_other_pairs_Å": {"Ca–Bi": 3.47, "Ca–Ca": 3.51, "Bi–Bi": 3.51}, "lowest_mixture_of_other_formulas": [{"formula": "Ca4Bi6O13", "space_group": "Amm2", "share_of_atoms": 0.821, "formation_energy_eV_per_atom": -2.044, "structure_is_from": "the Materials Project"}, {"formula": "Bi2O3", "space_group": "P2_1/c", "share_of_atoms": 0.179, "formation_energy_eV_per_atom": -1.346, "structure_is_from": "the Materials Project"}], "energy_above_that_mixture_meV_per_atom": 21}, "structure": {"cell": {"a": 11.121, "b": 3.51, "c": 6.598, "beta": 113.29}, "sites": [["Ca", "2a", 0, 0, 0], ["Bi", "4i", 0.2093, 0, 0.726], ["O", "4i", 0.1849, 0, 0.3251], ["O", "4i", 0.3677, 0, 0.0448]], "relaxed_in": "r²SCAN+rVV10", "before_relaxation": {"source": "a calculated one from the Materials Project", "space_group": "C2/m", "cell": {"a": 14.301, "b": 3.524, "c": 11.183, "beta": 117.95}, "sites": [["Ca", "4i", 0.2068, 0, 0.2252], ["Bi", "4i", 0.1277, 0, 0.8656], ["Bi", "4i", 0.3807, 0, 0.5651], ["O", "4i", 0.0707, 0, 0.2911], ["O", "4i", 0.2448, 0, 0.6031], ["O", "4i", 0.299, 0, 0.9187], ["O", "4i", 0.3836, 0, 0.2644]]}}, "notes_on_the_results": {"notes": ["DFT reaches this structure both by itself and after a learned potential has taken the relaxation's first steps. No distortion of lower symmetry was looked for, except any that an order of spins or orbitals brings, so the crystal may be unstable against one.", "The crystal's relaxation began in space group C2/m with 14 atoms in the primitive cell, and ended within 0.03 Å of a smaller cell in that group.", "Through its 6 O, Ca shares edges with 2 Ca and 6 Bi, and corners with 6 Bi. Through its 6 O, Bi shares edges with 3 Ca and 6 Bi, and corners with 3 Ca.", "The crystal lies 24 meV per atom above another structure of this formula, one from the Materials Project in space group C2/c. That structure has a formation energy of −1.923 eV per atom and 17.1 Å³ per atom, and is listed with 56 atoms in its primitive cell. On its own mesh of k-points, that structure's gap is 2.9 eV in r²SCAN+rVV10. The Materials Project or the COD lists a sample in that space group.", "No moments survive from a start with parallel spins.", "The band gap is indirect, from a point near k = (0.31, 0, −0.18) to the zone-boundary point k = (1, 0, 0). The least direct gap lies at the zone-boundary point k = (1, 0, 0). Here k is in the reciprocal axes of the conventional cell."]}, "run_times": {"relaxation_and_ground_state": ["The learned potential PET-MAD, first guess at the structure, which DFT may not use (14 atoms): 12 s on 4 vCPUs (AMD EPYC).", "r²SCAN+rVV10 single point, 5 runs: from 4 s (7 atoms, 60 k-points) to 19 s (14 atoms, 48 k-points, spin-polarised) on 4 vCPUs, summing to 48 s.", "r²SCAN+rVV10 relaxation, 5 runs: from 5 s (7 atoms, 80 k-points, 2 steps) to 22 s (14 atoms, 48 k-points, 5 steps) on 4 vCPUs, summing to 71 s.", "r²SCAN+rVV10 relaxation (14 atoms, 225 k-points, 2 steps): 4 s on one H100 GPU.", "r²SCAN+rVV10 single point with band energies, 3 runs (7 atoms, 80 k-points): from 5 s (bands at 21 k-points) to 9 s (bands at 140 k-points) on 4 vCPUs (AMD EPYC), summing to 19 s.", "r²SCAN+rVV10+SOC single point with band energies (7 atoms, 60 k-points, bands at 12 k-points): 6 s on 16 vCPUs (AMD EPYC).", "Together these used 12 vCPU-minutes and 4 s of an H100."]}}